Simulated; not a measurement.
{"formula": "HgAsS2Br", "space_group": "P2_1/m", "property": "refractive index and optical absorption", "method": {"name": "r²SCAN+rVV10 by independent particles, moved to HSE06's gap, without excitons, local fields, phonons or spin–orbit coupling", "program": "dft", "known_error": "In our tests on 54 crystals with direct gaps over 1.2 eV, it missed the refractive index measured below the gap by 3% on average, while Abbe numbers were about a quarter too high, and absorption near the edge was often only half the measured."}, "notes": ["Local fields would lower the index and the absorption most for light polarised perpendicular to its chains. If p, d or f levels of Hg form a band edge, spin–orbit coupling mixes them, which can shrink the spread between polarisations.", "The onsets share the error of HSE06's gap. In our tests on 150 semiconductors to which it gave 1 to 4 eV, HSE06 missed the measured gap by 0.3 eV on average, and was up to about 1 eV too narrow in ionic ones.", "Coordinates of k are in the reciprocal axes of the conventional cell.", "The remaining notes are on the crystal's structure and ground state.", "The gap in r²SCAN+rVV10 is typically 20 to 30% too narrow, by our tests."], "structure": {"cell": {"a": 6.148, "b": 5.171, "c": 8.371, "beta": 99.96}, "sites": [["Hg", "2e", 0.2328, 0.25, 0.4865], ["As", "2e", 0.1453, 0.25, 0.9151], ["S", "2e", 0.8415, 0.25, 0.0262], ["S", "2e", 0.9598, 0.25, 0.657], ["Br", "2e", 0.5137, 0.25, 0.3035]], "relaxed_in": "r²SCAN+rVV10", "starting_structure": "a calculated one from the Alexandria database"}, "values": {"refractive_index_at_long_wavelengths": 3.03, "electronic_permittivity": 9.64, "refractive_index_at_589_nm": 2.71, "refractive_index_at_589_nm_by_polarisation": {"along b": 2.6, "at 36° from a": 2.42, "at 26° from c": 3.1}, "birefringence_at_long_wavelengths": 1.66, "birefringence_at_589_nm": 0.685, "abbe_number": null, "onset_of_direct_absorption_at_1_per_μm_eV": 1.64, "onset_above_band_gap_eV": 0.04, "onset_of_direct_absorption_at_10_per_μm_eV": 1.66, "direct_absorption_at_589_nm_per_μm": 37, "efficiency_of_an_ideal_solar_cell_0.5_μm_thick_by_direct_absorption_percent": 29.2}, "ground_state": {"method": "r²SCAN+rVV10", "program": "dft", "energy_above_hull_meV_per_atom": 54, "magnetic_order": "none"}, "notes_on_the_results": {"notes": ["Every transition is moved up by 0.38 eV, which makes the least direct gap 1.64 eV, as in HSE06. The band gap in HSE06 is 1.61 eV, and without phonons nothing is absorbed between the two.", "The transition across r²SCAN+rVV10's least direct gap, at a point near k = (0, 0.4, 0.5), is allowed: its Kane energy 2|p|²/m is 6.78 eV, as a mean over polarisations.", "Some polarisation reaches 1 per μm at 1.64 eV, and at 2.77 eV all of them do, a spread of 1.12 eV. The first polarisation lies along b and the last nearly perpendicular to the bc plane, 90° apart.", "Up to 9 eV, the mean ε₂, smoothed by 0.1 eV, has peaks of 21 at 1.9 eV and 8.4 at 4.7 eV.", "Light of 589 nm lies above the direct gap, so the index there is the real part of a complex one, which we haven't tested and which can change fast with the wavelength. The mean index doesn't rise from 656 nm to 486, where it is 3.91 and 2.30, so it has no Abbe number.", "The mean indices, the absorption, its onsets and the efficiency are from n and k averaged over the three principal polarisations, whose permittivities are the eigenvalues of the complex tensor. The electronic permittivity is the mean of those eigenvalues in the static limit, and so needn't be the mean index squared. At 589 nm the three polarisations have indices of 2.46, 2.60 and 3.06, and coefficients 4πk/λ of 2.8, 103 and 5.3 per μm. The principal polarisations aren't all linear here, so their indices differ from those of linear ones, which give the birefringence. The onsets that are given for single polarisations are for linear ones, which needn't be these. Where the polarisations differ much, a real film or powder can be far from their mean, depending on its grains' size and orientation. Strong transitions at lower photon energies push at least one polarisation's ε₁ near or below zero there. Local fields and those transitions' lifetimes would move and weaken that resonance, so the values at this wavelength are only rough.", "Sunlight (AM1.5G) offers 25.3 mA/cm² above the band gap of 1.61 eV, of which a film 500 nm thick on a mirror, with no reflection at its front, absorbs 24.3. With only the radiative loss of a perfect absorber with that gap, a film's efficiency would be 29.2%."]}, "run_times": {"this_property": ["HSE06 single point with band energies (10 atoms, 64 k-points, bands at 3 k-points): 27 s on 16 vCPUs (Intel Xeon).", "r²SCAN+rVV10 single point with independent-particle optics (10 atoms, 60 k-points, 30-point k-mesh for the optics, 102 bands, k·p interpolation between the k-points): 47 s on 4 vCPUs (Intel Xeon).", "r²SCAN+rVV10 single point with independent-particle optics (10 atoms, 60 k-points, 1 k-point for the optics, 16 empty bands): 29 s on 4 vCPUs (Intel Xeon).", "Together these used 12 vCPU-minutes."]}}